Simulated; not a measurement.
{"material": "amorphous SiO₂/largely crystalline HfO₂ with an oxide layer of 75% Na and 25% Sn", "family": "dipole layers between amorphous silica and largely crystalline hafnia", "design": {"dopant": "Sn", "codopant": "Na", "share": 75}, "added_cations_1e14_per_cm2": {"Na": 5.44, "Sn": 1.81}, "method": "Learned potentials made this structure. NEP89 quenched the two films, and PET-MAD relaxed them, and then, with every mass set to 25 u, melted the middle of the stack at 5000 K, held it at 3200 K for 4.5 ps, cooled it to 1400 K in 9 ps and then to 100 K, and relaxed it. r²SCAN at 500 eV (PAW, Γ point, dipole correction) then relaxed it for up to 12 steps, towards 0.12 eV/Å. Atoms tagged 0 stayed where the potentials put them, and those tagged 2 moved as one body. The undoped stacks' and crystalline oxides' values were calculated beforehand in the DFT code, with the same PAW files. A threshold shift is the vacuum step of a blank, which is the same stack with a layer of HfO₂, less this stack's.", "check_against_measurements": "This method missed its check: for six elements, differences between mean shifts were 0.32 V off, where 0.25 was allowed and predicting no change gives 0.44. That supports a large change's direction, and not its size. The other quantities are unchecked. No measured shift was compared for Na. No measured shift was compared for Sn.", "limits": "There is no silicon channel, gate metal or fixed charge, and the layer was put at the interface by hand. The potentials have no explicit long-range electrostatics. PET-MAD's energies favour large dipoles more than r²SCAN's do, so it probably exaggerates differences between layers. The slab's free faces can set its gap. The melt's height is fixed by an assumed volume for each oxide, which the added thickness mostly repeats.", "note": "This is one small glass. Its step scatters from glass to glass by 0.6 to 1.2 V, depending on the layer, so only the mean of many is a prediction. A state's shares are as the DFT code divides it among the atoms, and another division would give other shares.", "zero_of_the_shifts": "The blank only adds HfO₂ to HfO₂, which should shift nothing, yet its vacuum step lies 0.26 ± 0.05 V from that of the stack with no layer, for an unknown cause. So the zero of these shifts is unsure by about that much, and those from the blank were mostly more negative than the measured ones.", "threshold_shift_of_all_cells_V": {"mean": -1.238, "standard_error": 0.077, "cells": 121, "mean_from_the_stack_with_no_layer": -0.966}, "r2SCAN": {"vacuum_step_hafnia_less_silica_eV": -1.197, "slab_gap_eV": 3.105, "highest_filled_state_shares": {"Si": 0.02, "O": 0.96, "Hf": 0.02, "Na": 0.0, "Sn": 0.0}, "lowest_empty_state_shares": {"Si": 0.09, "O": 0.52, "Hf": 0.0, "Na": 0.03, "Sn": 0.36}, "threshold_shift_V": -0.207, "largest_force_left_eV_per_angstrom": 0.08, "dopants": {"Na": {"effective_coordination_number": 4.23, "oxygen_bond_angstrom": 2.382, "share_of_its_oxygens_on_Si": 0.59, "share_of_its_oxygens_on_Hf": 0.52}, "Sn": {"effective_coordination_number": 4.9, "oxygen_bond_angstrom": 2.025, "share_of_its_oxygens_on_Si": 0.7, "share_of_its_oxygens_on_Hf": 0.3}}, "Si_O_Si_bridges": 41, "oxygens_on_one_Si": 15, "O_O_bonds": 0}, "structure_from_the_learned_potentials": {"cell_angstrom": [10.5, 10.5, 28.0], "elements": "Si O Si O O Si Si O Si O O O O Si O Si O O O O Si O Si O O Si Si Si O O O O Si O O Si O O O Si O O O Si O Si O O O O O O O Si Si O O O O O O O Si Si Si O Si O O Si O O O Hf O O O Hf Hf O Hf O O O O O O O O O O Hf O O O Hf O O O Hf O O O O O Hf O O O Hf O Hf O Hf Hf O Hf O O O O O Hf Hf O Hf Hf O O O Hf O Hf Hf O O Hf O O O Hf O Hf Hf Na O O O Sn O Na Na Na Na O Na O O Sn", "tags": "000011000110111111111010000111101010110101001101010011001110000000001100122111212212122122211111112122112221221221221211122211112212211221222111111111111111111", "positions_angstrom": [[4.75, 7.036, 8.42], [2.42, 5.132, 5.674], [0.911, 1.338, 5.939], [9.968, 1.146, 5.17], [0.85, 8.845, 16.911], [7.286, 5.57, 9.082], [4.015, 5.354, 6.052], [6.361, 6.863, 8.63], [9.177, 10.267, 5.603], [9.975, 7.904, 9.271], [4.266, 9.662, 10.578], [8.077, 5.046, 7.773], [5.233, 4.05, 11.866], [3.875, 0.736, 10.405], [6.111, 6.235, 16.886], [9.665, 9.024, 12.577], [2.878, 4.345, 10.225], [2.761, 3.469, 12.722], [4.33, 0.999, 8.865], [1.98, 8.702, 9.519], [1.617, 4.638, 9.232], [4.184, 5.686, 7.661], [3.21, 8.419, 10.598], [8.884, 2.545, 7.885], [4.571, 6.675, 5.264], [6.017, 2.934, 6.027], [1.333, 4.062, 6.268], [9.034, 9.239, 14.949], [2.829, 8.338, 12.148], [8.77, 0.107, 15.759], [2.229, 0.857, 10.611], [9.097, 10.41, 7.243], [10.025, 3.598, 11.254], [2.568, 8.235, 5.283], [4.898, 1.542, 11.358], [8.727, 3.839, 6.912], [0.207, 10.076, 11.851], [6.944, 1.254, 9.594], [7.56, 3.459, 5.822], [9.083, 7.564, 10.589], [10.188, 4.301, 6.274], [8.391, 3.397, 11.307], [1.618, 2.688, 5.433], [0.97, 7.788, 8.636], [1.436, 6.234, 8.858], [0.6, 0.815, 10.875], [4.386, 8.223, 7.36], [0.208, 2.162, 11.653], [6.209, 0.022, 7.279], [10.038, 0.683, 9.623], [0.701, 8.116, 7.101], [10.209, 9.089, 5.083], [0.186, 4.047, 9.803], [3.655, 4.411, 11.72], [6.171, 10.5, 5.649], [0.667, 1.459, 7.539], [6.359, 4.381, 9.537], [2.534, 3.693, 15.442], [4.081, 7.239, 9.863], [5.818, 1.536, 5.188], [7.659, 10.104, 5.073], [1.819, 3.884, 7.789], [4.148, 8.184, 5.737], [5.887, 1.155, 8.388], [1.2, 8.951, 5.797], [4.926, 4.071, 5.634], [9.696, 1.158, 8.129], [5.078, 9.391, 5.148], [0.077, 4.7, 12.294], [6.186, 5.388, 15.476], [1.77, 10.483, 5.809], [5.759, 2.565, 7.598], [3.222, 8.352, 15.365], [4.093, 2.446, 22.503], [0.092, 9.449, 20.914], [8.477, 2.662, 17.562], [6.807, 9.272, 17.17], [4.683, 9.841, 15.644], [6.758, 7.695, 21.4], [10.465, 8.997, 14.125], [4.095, 5.944, 22.502], [2.949, 0.696, 22.924], [1.249, 0.733, 19.235], [5.391, 7.694, 22.872], [9.296, 0.356, 18.492], [0.094, 5.948, 20.914], [5.343, 9.448, 20.916], [2.937, 6.04, 17.384], [0.14, 4.195, 22.869], [7.868, 2.445, 21.111], [7.871, 5.946, 21.109], [10.41, 6.172, 18.874], [4.104, 9.611, 17.684], [3.52, 0.776, 15.031], [5.816, 1.116, 16.263], [5.634, 9.417, 18.811], [9.298, 7.918, 18.699], [1.107, 4.315, 19.273], [8.199, 4.196, 22.922], [9.292, 4.247, 16.438], [5.34, 2.447, 20.916], [2.951, 7.696, 22.924], [3.555, 5.903, 12.272], [0.441, 5.66, 16.923], [0.089, 2.444, 20.912], [9.344, 2.444, 22.499], [2.948, 4.196, 22.927], [5.145, 8.983, 13.915], [5.39, 4.195, 22.872], [9.347, 9.445, 22.502], [6.544, 0.653, 19.156], [9.344, 5.944, 22.499], [0.142, 0.697, 22.871], [4.216, 2.524, 15.794], [1.507, 4.196, 21.398], [2.621, 9.447, 21.112], [2.112, 4.197, 17.378], [5.343, 5.945, 20.915], [8.666, 5.499, 18.068], [6.515, 7.66, 19.246], [7.805, 5.084, 15.344], [8.201, 0.698, 22.927], [4.094, 9.446, 22.501], [6.757, 0.696, 21.401], [1.99, 6.308, 14.438], [1.841, 7.246, 16.246], [3.889, 7.308, 13.652], [0.474, 2.922, 17.203], [2.618, 2.447, 21.114], [2.622, 5.945, 21.112], [10.257, 2.09, 18.802], [5.391, 0.697, 22.874], [1.507, 0.695, 21.397], [0.263, 9.381, 18.676], [1.293, 7.656, 19.309], [7.869, 9.446, 21.118], [1.509, 7.696, 21.398], [5.524, 3.92, 15.52], [8.2, 7.693, 22.926], [0.142, 7.697, 22.87], [6.757, 4.196, 21.398], [3.664, 2.975, 17.651], [7.697, 7.34, 17.467], [7.609, 0.824, 17.209], [8.79, 5.609, 13.335], [8.279, 9.373, 13.446], [5.477, 6.261, 14.334], [8.274, 8.905, 10.942], [6.454, 2.904, 10.83], [10.269, 4.043, 14.793], [7.691, 9.221, 8.765], [3.975, 1.597, 19.22], [4.742, 6.091, 18.681], [1.965, 10.091, 13.697], [8.643, 7.912, 15.787], [6.352, 9.684, 12.143], [8.261, 6.204, 10.242], [9.897, 7.463, 12.022], [1.438, 4.445, 13.818]]}, "structure_after_r2SCAN": {"cell_angstrom": [10.5, 10.5, 28.0], "elements": "Si O Si O O Si Si O Si O O O O Si O Si O O O O Si O Si O O Si Si Si O O O O Si O O Si O O O Si O O O Si O Si O O O O O O O Si Si O O O O O O O Si Si Si O Si O O Si O O O Hf O O O Hf Hf O Hf O O O O O O O O O O Hf O O O Hf O O O Hf O O O O O Hf O O O Hf O Hf O Hf Hf O Hf O O O O O Hf Hf O Hf Hf O O O Hf O Hf Hf O O Hf O O O Hf O Hf Hf Na O O O Sn O Na Na Na Na O Na O O Sn", "tags": "000011000110111111111010000111101010110101001101010011001110000000001100122111212212122122211111112122112221221221221211122211112212211221222111111111111111111", "positions_angstrom": [[4.75, 7.036, 8.42], [2.42, 5.132, 5.674], [0.911, 1.338, 5.939], [9.968, 1.146, 5.17], [0.325, 8.677, 16.826], [7.264, 5.558, 9.07], [4.015, 5.354, 6.052], [6.361, 6.863, 8.63], [9.177, 10.267, 5.603], [9.974, 7.891, 9.275], [4.192, 9.666, 10.616], [8.077, 5.046, 7.773], [5.042, 4.069, 11.821], [3.791, 0.732, 10.391], [5.639, 5.963, 16.648], [9.36, 9.042, 12.496], [2.726, 4.227, 10.233], [2.568, 3.373, 12.762], [4.317, 0.981, 8.867], [1.984, 8.734, 9.45], [1.524, 4.616, 9.219], [4.184, 5.686, 7.661], [3.155, 8.412, 10.57], [8.884, 2.545, 7.885], [4.571, 6.675, 5.264], [6.017, 2.934, 6.027], [1.333, 4.062, 6.268], [8.556, 9.144, 14.854], [2.643, 8.293, 12.074], [8.194, -0.038, 15.713], [2.137, 0.825, 10.611], [9.097, 10.41, 7.243], [9.888, 3.593, 11.16], [2.568, 8.235, 5.283], [4.807, 1.538, 11.36], [8.727, 3.839, 6.912], [0.028, 10.111, 11.907], [6.9, 1.278, 9.62], [7.56, 3.459, 5.822], [9.086, 7.525, 10.582], [10.188, 4.301, 6.274], [8.256, 3.395, 11.298], [1.618, 2.688, 5.433], [0.97, 7.788, 8.636], [1.413, 6.227, 8.878], [0.504, 0.798, 10.898], [4.386, 8.223, 7.36], [0.1, 2.187, 11.593], [6.209, 0.022, 7.279], [9.989, 0.644, 9.612], [0.701, 8.116, 7.101], [10.209, 9.089, 5.083], [0.051, 4.039, 9.706], [3.438, 4.335, 11.746], [6.171, 10.5, 5.649], [0.667, 1.459, 7.539], [6.308, 4.396, 9.529], [2.047, 3.602, 15.401], [4.07, 7.248, 9.861], [5.818, 1.536, 5.188], [7.659, 10.104, 5.073], [1.819, 3.884, 7.789], [4.148, 8.184, 5.737], [5.887, 1.155, 8.388], [1.2, 8.951, 5.797], [4.926, 4.071, 5.634], [9.696, 1.158, 8.129], [5.078, 9.391, 5.148], [-0.074, 4.74, 12.152], [5.768, 5.184, 15.204], [1.77, 10.483, 5.809], [5.759, 2.565, 7.598], [2.874, 8.182, 15.425], [3.374, 2.186, 22.375], [-0.626, 9.19, 20.787], [7.979, 2.489, 17.419], [6.09, 9.094, 16.985], [4.238, 9.754, 15.634], [6.04, 7.436, 21.272], [10.04, 8.996, 14.124], [3.376, 5.685, 22.374], [2.231, 0.437, 22.797], [0.652, 0.514, 19.108], [4.673, 7.434, 22.745], [8.709, 0.18, 18.413], [-0.624, 5.688, 20.786], [4.624, 9.188, 20.788], [2.425, 5.866, 17.394], [-0.579, 3.936, 22.742], [7.15, 2.186, 20.983], [7.152, 5.686, 20.982], [9.76, 5.958, 18.734], [3.482, 9.643, 17.667], [3.042, 0.678, 14.979], [5.31, 1.073, 16.221], [5.004, 9.207, 18.709], [8.669, 7.721, 18.531], [0.386, 4.015, 19.138], [7.48, 3.936, 22.794], [8.858, 4.067, 16.219], [4.621, 2.187, 20.788], [2.232, 7.437, 22.796], [3.172, 5.817, 12.262], [-0.052, 5.499, 16.818], [-0.629, 2.185, 20.784], [8.626, 2.185, 22.371], [2.23, 3.937, 22.799], [4.736, 8.94, 13.915], [4.672, 3.935, 22.744], [8.628, 9.185, 22.375], [5.969, 0.401, 19.06], [8.625, 5.685, 22.372], [-0.576, 0.437, 22.744], [3.73, 2.415, 15.705], [0.789, 3.936, 21.271], [1.902, 9.187, 20.984], [1.59, 4.031, 17.313], [4.624, 5.686, 20.787], [8.099, 5.324, 17.792], [5.883, 7.413, 19.07], [7.363, 4.811, 15.073], [7.482, 0.438, 22.799], [3.376, 9.186, 22.373], [6.039, 0.436, 21.273], [1.63, 6.237, 14.407], [1.406, 7.105, 16.229], [3.529, 7.238, 13.634], [-0.026, 2.72, 17.008], [1.899, 2.187, 20.986], [1.903, 5.685, 20.985], [9.721, 1.939, 18.632], [4.672, 0.438, 22.746], [0.788, 0.436, 21.27], [-0.361, 9.183, 18.56], [0.631, 7.42, 19.185], [7.151, 9.187, 20.991], [0.791, 7.436, 21.27], [4.997, 3.773, 15.178], [7.482, 7.433, 22.798], [-0.577, 7.438, 22.743], [6.038, 3.936, 21.27], [3.182, 2.872, 17.591], [7.098, 7.19, 17.282], [7.056, 0.679, 17.177], [8.457, 5.418, 13.13], [7.91, 9.342, 13.319], [5.174, 6.188, 14.107], [8.294, 8.908, 10.928], [6.308, 2.925, 10.825], [9.899, 3.977, 14.593], [7.72, 9.254, 8.77], [3.095, 1.21, 18.984], [4.347, 5.678, 18.476], [1.557, 9.992, 13.727], [8.089, 7.798, 15.635], [6.009, 9.733, 12.185], [8.236, 6.188, 10.236], [9.79, 7.462, 12.052], [1.146, 4.394, 13.725]]}, "run_times": ["melt and quench of 2 cells with the learned potential PET-MAD, 64 runs (159 atoms): 3,221 to 5,228 s each on 4 vCPUs (AMD EPYC, Intel Xeon).", "r²SCAN relaxation, 124 runs (159 atoms): 97 to 925 s each on 16 vCPUs (AMD EPYC, Intel Xeon).", "HSE06 single point, 4 runs (159 atoms): 355 to 766 s each on 16 vCPUs (AMD EPYC, Intel Xeon)."]}